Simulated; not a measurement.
{"formula": "Zr4Fe3Rh", "space_group": "Pmmm", "property": "relaxed structure and formation energy", "method": {"name": "r²SCAN", "program": "dft", "known_error": "On magnetic metals in our tests, it missed measured formation enthalpies by 0.08 eV per atom and volumes by 2% on average. Its competing phases and elements may have used any of our builds. Put on one zero, their energies agreed within 0.13 meV per atom in nine of ten, but about one magnetic run in fifty ended in another state."}, "notes": ["A learned potential took the relaxation's first steps, and DFT finished it. No distortion of lower symmetry was looked for, except any that an order of spins or orbitals brings, so the crystal may be unstable against one.", "The hull is built from a list of measured and predicted phases of these elements, in the same method. Most of those were relaxed by a learned potential and then loosely by DFT, which in a few left the potential's cell as it was.", "In our tests the cohesive energies of 22 transition metals missed by 0.4 eV per atom on average, and a compound carries its elements' errors in proportion.", "The states at the Fermi level are averaged over about 0.1 eV.", "A label such as Zr1 counts that element's sites, in the structure's order.", "The formation energy is relative to ω-Zr (lower in r²SCAN than its usual form), ferromagnetic bcc Fe and fcc Rh.", "Our list of phases has no other structure of this formula, so none was compared.", "r²SCAN puts the magnetic metals Cr, Fe and Co too low in energy beside many of their compounds, so one that has been made can seem unstable, most of all where that element is among its competing phases. In our tests, the formation energies of CoSb, Co₂P, Zr₂Co, HfCo₂, FeGe, FeSi and Cr₃Si lay about 0.1 to 0.2 eV per atom above measured ones, but those of Pt's alloys with Cr or Fe (CrPt₃, FePt, FePt₃ and Fe₃Pt) lay about as far below.", "r²SCAN can give a metal moments that are too large, or that the real one lacks, and can choose the wrong order."], "caution": "Some of these results are doubtful; see the notes after them.", "structure": {"cell": {"a": 3.219, "b": 4.592, "c": 9.113}, "sites": [["Zr", "1a", 0, 0, 0], ["Zr", "1c", 0, 0, 0.5], ["Zr", "2r", 0, 0.5, 0.2423], ["Fe", "1f", 0.5, 0.5, 0], ["Fe", "2s", 0.5, 0, 0.2524], ["Rh", "1h", 0.5, 0.5, 0.5]], "relaxed_in": "r²SCAN", "before_relaxation": {"source": "a calculated one from the Alexandria database", "space_group": "Pmmm", "cell": {"a": 3.23, "b": 4.551, "c": 9.029}, "sites": [["Zr", "1a", 0, 0, 0], ["Zr", "1c", 0, 0, 0.5], ["Zr", "2r", 0, 0.5, 0.241], ["Fe", "1f", 0.5, 0.5, 0], ["Fe", "2s", 0.5, 0, 0.2506], ["Rh", "1h", 0.5, 0.5, 0.5]]}}, "values": {"formation_energy_eV_per_atom": -0.245, "energy_above_hull_meV_per_atom": 89, "cohesive_energy_eV_per_atom": 5.52, "band_gap_eV": 0.0, "states_at_fermi_level_per_eV_per_atom": 0.77, "unenhanced_sommerfeld_coefficient_mJ_per_K2_per_mol_of_atoms": 1.82, "density_g_per_cm3": 7.83, "volume_Å3_per_atom": 16.84, "magnetic_order": "ferrimagnetic", "kind_of_order_is_decided_in_this_method": false, "net_moment_μB_per_formula_unit": 2.32, "dimensions_of_bonding": 3, "is_polar": false, "nearest_neighbours_Å": {"Zr–Fe": 2.73, "Zr–Rh": 2.8}, "neighbours": {"Zr1": "8 Fe (4 at 2.80 and 4 at 2.81 Å) and 6 Zr (4 at 3.19 and 2 at 3.22 Å)", "Zr2": "4 Fe at 2.77 Å, 4 Rh at 2.80 Å and 6 Zr (2 at 3.22 and 4 at 3.28 Å)", "Zr3": "6 Fe (2 at 2.73 and 4 at 2.81 Å), 2 Rh at 2.85 Å and 6 Zr (2 at 3.19, 2 at 3.22 and 2 at 3.28 Å)", "Fe1": "8 Zr (4 at 2.73 and 4 at 2.80 Å) and 6 Fe (2 at 3.22 and 4 at 3.25 Å)", "Fe2": "8 Zr (2 at 2.77 and 6 at 2.81 Å), 2 Rh at 3.22 Å and 4 Fe (2 at 3.22 and 2 at 3.25 Å)", "Rh": "8 Zr (4 at 2.80 and 4 at 2.85 Å), 4 Fe at 3.22 Å and 2 Rh at 3.22 Å"}, "lowest_mixture_of_other_formulas": [{"formula": "ZrFe2", "space_group": "Fd-3m", "share_of_atoms": 0.562, "formation_energy_eV_per_atom": -0.199, "structure_is_from": "the Materials Project"}, {"formula": "Zr7Rh3", "space_group": "P6_3mc", "share_of_atoms": 0.417, "formation_energy_eV_per_atom": -0.532, "structure_is_from": "Alexandria"}, {"formula": "Zr", "share_of_atoms": 0.021}], "energy_above_that_mixture_meV_per_atom": 89}, "notes_on_the_results": {"notes": ["The magnetic order is undecided, since the lowest states are too close to rank with confidence."]}, "run_times": {"relaxation_and_ground_state": ["The learned potential PET-OMat, first guess at the structure, which DFT may not use (8 atoms): 11 s on 4 vCPUs (AMD EPYC).", "r²SCAN single point, 5 runs (8 atoms, spin-polarised): from 30 s (64 k-points) to 64 s (256 k-points, light settings) on 4 vCPUs (AMD EPYC), summing to 4.6 min.", "r²SCAN relaxation, 10 runs (spin-polarised): from 25 s (16 atoms, 140 k-points, 6 steps) to 85 s (16 atoms, 144 k-points, 11 steps) on 16 vCPUs (AMD EPYC), summing to 8.2 min.", "r²SCAN single point, 11 runs: from 12 s (8 atoms, 324 k-points, light settings) to 39 s (8 atoms, 360 k-points, spin-polarised, light settings) on 4 vCPUs (AMD EPYC), summing to 4.6 min.", "r²SCAN single point, 21 runs (spin-polarised): from 15 s (16 atoms, 180 k-points, light settings) to 59 s (32 atoms, 108 k-points, light settings) on 16 vCPUs (AMD EPYC), summing to 9.4 min.", "r²SCAN single point with band energies (8 atoms, 640 k-points, bands at 269 k-points, spin-polarised): 29 s on 16 vCPUs (AMD EPYC).", "Together these used 5.5 vCPU-hours."]}}